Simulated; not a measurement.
{"formula": "SrAu5Ga2", "space_group": "Immm", "property": "optical response and colour of a metal", "method": {"name": "r²SCAN", "program": "dft", "known_error": "In our tests on 21 metals, its reflectance near 633 nm missed the measured one by 4 percentage points in the median, but by 19 to 28 in copper, TiN and AuAl₂, and in an earlier test by 38 in VN."}, "notes": ["The spectrum is that of independent particles, without local fields or spin–orbit coupling. The free electrons' damping isn't calculated, but taken as 0.1 eV. The transitions between bands are smeared by 0.1 eV, and their lifetimes, which would smooth peaks and dips, are left out.", "A reflectance is a flat surface's at normal incidence, and the colour is that of its mirror reflection in daylight. They and ε are means over polarisations. The film is free-standing and has that mean ε, and the sunlight is AM1.5G. The sphere is far smaller than the wavelength, and a value for a range is a mean over photon energy.", "r²SCAN puts the filled d bands of Au too high, so any transitions from them begin too low, in a true metal by some tenths of an eV.", "The lowest plasmon is taken as the first energy at which ε₁ rises through zero with an ε₂ under 2, or under 5 if that zero is sharp. The strongest peak of energy loss can lie far higher. Over 8 eV ε₁ often grazes zero, so the plasmon can be many eV wide, and another zero could have counted. Its energy hasn't been tested against measurement."], "structure": {"cell": {"a": 4.271, "b": 7.162, "c": 10.666}, "sites": [["Sr", "2a", 0, 0, 0], ["Au", "2d", 0.5, 0, 0.5], ["Au", "8l", 0, 0.1991, 0.3616], ["Ga", "4j", 0.5, 0, 0.257]], "relaxed_in": "r²SCAN", "starting_structure": "a calculated one from the Alexandria database"}, "values": {"unscreened_plasma_energy_of_free_electrons_eV": 5.35, "least_unscreened_plasma_energy_over_polarisations_eV": 4.74, "polarisation_of_plasmon_and_onset": "along b", "lowest_plasmon_eV": 11.47, "interband_onset_eV": null, "reflectance_percent": {"450 nm": 64, "550 nm": 71, "633 nm": 71, "650 nm": 71}, "permittivity_at_633_nm": {"ε1": -13, "ε2": 18}, "interband_ε2": {"0.5 eV": 70, "0.75 eV": 51, "1 eV": 37, "1.25 eV": 32, "1.5 eV": 26, "2 eV": 17, "3 eV": 6.2, "5 eV": 5.4}, "plasmonic_quality_−ε1/ε2_at_633_nm": 0.74, "colour_CIELAB": {"L*": 87, "a*": -3, "b*": 5, "C*": 6}, "sunlight_absorbed_by_an_opaque_piece_percent": 29, "daylight_through_a_10_nm_film_percent": 27, "width_of_hyperbolic_range_eV": 0.0, "absorption_of_a_small_sphere_in_water_um2_per_um3": {"400 to 700 nm": 24, "700 to 1350 nm": 3.7}, "mean_interband_ε2_from_800_to_2500_nm": 41}, "ground_state": {"method": "r²SCAN", "program": "dft", "energy_above_hull_meV_per_atom": 30, "magnetic_order": "none"}, "notes_on_the_results": {"notes": ["The free electrons' plasma energy is 5.35 eV (5.4 along a, 5.8 along b and 4.7 along c). The plasmon is given for light polarised along b, where the crystal conducts best. That polarisation's ε₁ first rises through zero at 4.05 eV, but with an ε₂ of 4.3 that is too damped to count as a plasmon. With such a loss a zero counts only if its width is under a fifth of its energy, and this one's width is 2.02 eV. The lowest zero that is sharp, or has little loss, is the plasmon at 11.47 eV.", "For light polarised along b, the ε₂ of the transitions between bands is already over 1 at 0.3 eV, the lowest energy that is looked at, so no onset is given. A clear window, in which it stays under 1 just above the plasmon, is looked for only where the plasmon lies under 5 eV.", "At 633 nm, by axis, ε is −13 + 21i along a, −16 + 9.1i along b and −11 + 23i along c. Depending on the polarisation, it reflects 68% along a, 80% along b and 66% along c, a contrast of 14 points.", "The absorption of a small sphere of it in water has no strong, clear peak between 0.5 and 5 eV, but rises to 77 μm² per μm³ by 5 eV. The sphere's plasmon needs ε₁ near −3.5 and a small ε₂.", "From 4.05 eV to 5.45 eV, ε₁ is negative for one polarisation and positive for another, and that is the widest of several such stretches. But to count as hyperbolic it has to be larger in size than ε₂ in both, and no such range is 0.05 eV wide. Within that stretch it comes nearest at 4.24 eV, where ε is −0.60 + 6.5i along a, 0.52 + 4.9i along b and −1.6 + 6.3i along c."]}, "run_times": {"this_property": ["r²SCAN single point with independent-particle optics (8 atoms, 360 k-points, 121 bands, k·p interpolation between the k-points): 95 s on 4 vCPUs (AMD EPYC)."]}}